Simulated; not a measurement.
{"material": "amorphous Al₀.₈Ta₀.₂O₁.₇ on Ga₂AsP", "family": "amorphous insulators on silicon, germanium and other cubic channels", "design": {"channel": "Ga2AsP", "host": "Al", "guest": "Ta", "share": 0.2, "nitrogen": 0}, "what": "one periodic stack of amorphous Al₀.₈Ta₀.₂O₁.₇ and Ga₂AsP(001), with two interfaces", "formula": "Al40Ga48Ta10As20O97P20", "method": "A stack is periodic, with two abrupt interfaces on Ga₂AsP(001), and has no native oxide, interlayer, hydrogen or fixed charge. Both of the channel's faces end in Ga. The insulator has just enough extra anions to take the electrons of the faces' cut bonds. The channel is an unstrained, ordered cell of eight atoms, and not a random alloy. The insulator was melted and quenched between the faces by the learned potential PET-MAD, with every mass set to 25 u, under restraints that keep the channel whole, its back bonds free of anions, the anions apart and the film unpolarised. Then r²SCAN relaxed it for up to about eight steps at one k-point, with the channel's inner planes held, and lined up the two sides by the potentials at their atoms. The insulator's edges are medians over 6 cells of the glass alone, which PET-MAD quenched and r²SCAN relaxed. They are from PBE0 with 1/ε∞ of exact exchange, in one snapshot of PET-MAD's zero-point and 300 K vibrations. The channel's edges are HSE06's at r²SCAN's lattice, with the valence edge raised as spin–orbit coupling raises r²SCAN's. The code is our DFT code, but for the channel's lattice and spin–orbit shift and the glass's ε∞, which are VASP's.", "check_against_measurements": {"summary": "This method failed its check, against internal photoemission from one group on 12 channels and photoemission from seven groups on silicon. Between channels, a change in the insulator's conduction edge over the channel's valence edge was 0.68 eV off (root mean square), where 0.5 was allowed and predicting no change gives 0.70. A change of insulator was 0.69 eV off for electrons, against 0.64, and 0.87 for holes, against 0.92. Without silica, both were about twice as far off as predicting no change. Against internal photoemission, the conduction edges of insulators other than silica lay 0.5 eV too low on silicon, on average, and 0.5 eV too high on germanium. Barriers for holes were 0.7 eV too high on average, and Al₂O₃'s and HfO₂'s on silicon 0.9 to 2.3 eV too high. Nine of the alloy channels weren't compared, SiGe among them. The channel's gap, which the barrier for electrons subtracts, is unchecked, as are the density, the permittivity and the bonds.", "properties": {}}, "caveats": ["The potential feels no long-range field, and it sets where the ions near the interface end up, and so the interface's dipole. Melting eight pairs again in r²SCAN moved their mean barriers by up to 0.7 eV, and the standard errors leave that out.", "A stack has a gap if r²SCAN gives it over 0.3 eV at its one k-point. The others are averaged in, and the mean is unsound if they are the majority.", "By our own rule, a cell is partly crystallised if its cations' strongest Bragg peak is over half a perfect crystal's. Glassy ones have 0.15 to 0.4 of it, and some lie between.", "The hybrid's gaps of these glasses can miss those of real films by about 2 eV either way. Silica's is 9.9 eV against a measured 8.9 (Afanas'ev and Stesmans, 2000)."], "this_stack": {"electron_barrier_ev": 2.405, "hole_barrier_ev": 2.88, "r2scan_gap_at_one_k_point_ev": 2.109}, "mean_of_all_stacks": {"electron_barrier_ev": 1.848, "hole_barrier_ev": 3.433, "percent_with_a_gap": 100.0}, "partly_crystallised": false, "strongest_bragg_peak_of_the_cations": 0.244, "mean_atom_of_the_channel_faces": {"bonds_to_insulator_anions": 2.0, "bonds_to_insulator_cations": 0.312, "bonds_along_the_face": 0.0, "share_with_under_four_bonds": 0.0}, "largest_force_left_ev_angstrom": 0.037, "quench_ps": 14.1, "structure_from_learned_potential": {"lattice_angstrom": [[11.115, 0.0, 0.0], [0.0, 11.115, 0.0], [0.0, 0.0, 31.266]], "sites_fractional": [["Ga", 0.9895, 0.0098, 0.4383], ["Ga", 0.2645, 0.2656, 0.4324], ["Ga", 0.9978, 0.4733, 0.4483], ["Ga", 0.2558, 0.8009, 0.4456], ["Ga", 0.4978, 0.9745, 0.4558], ["Ga", 0.7474, 0.2824, 0.4358], ["Ga", 0.4952, 0.4912, 0.4414], ["Ga", 0.789, 0.7745, 0.4596], ["P", 0.1211, 0.3745, 0.3965], ["As", 0.3888, 0.1123, 0.4021], ["P", 0.1237, 0.8906, 0.397], ["As", 0.3649, 0.6362, 0.4055], ["P", 0.6191, 0.3874, 0.3931], ["As", 0.8633, 0.1338, 0.3969], ["P", 0.6349, 0.8696, 0.4095], ["As", 0.8838, 0.6293, 0.4077], ["Ga", 0.0038, 0.2486, 0.3534], ["Ga", 0.2521, 0.0058, 0.3542], ["Ga", 0.0043, 0.749, 0.3572], ["Ga", 0.2468, 0.5064, 0.3562], ["Ga", 0.504, 0.2466, 0.3546], ["Ga", 0.7392, 0.9946, 0.357], ["Ga", 0.5063, 0.7498, 0.3596], ["Ga", 0.754, 0.5124, 0.3563], ["P", 0.125, 0.125, 0.3111], ["As", 0.375, 0.375, 0.3111], ["P", 0.125, 0.625, 0.3111], ["As", 0.375, 0.875, 0.3111], ["P", 0.625, 0.125, 0.3111], ["As", 0.875, 0.375, 0.3111], ["P", 0.625, 0.625, 0.3111], ["As", 0.875, 0.875, 0.3111], ["Ga", 0.0044, 0.0, 0.2666], ["Ga", 0.2456, 0.25, 0.2666], ["Ga", 0.0044, 0.5, 0.2666], ["Ga", 0.2456, 0.75, 0.2666], ["Ga", 0.5044, 0.0, 0.2666], ["Ga", 0.7456, 0.25, 0.2666], ["Ga", 0.5044, 0.5, 0.2666], ["Ga", 0.7456, 0.75, 0.2666], ["P", 0.125, 0.375, 0.2222], ["As", 0.375, 0.125, 0.2222], ["P", 0.125, 0.875, 0.2222], ["As", 0.375, 0.625, 0.2222], ["P", 0.625, 0.375, 0.2222], ["As", 0.875, 0.125, 0.2222], ["P", 0.625, 0.875, 0.2222], ["As", 0.875, 0.625, 0.2222], ["Ga", 0.0044, 0.25, 0.1778], ["Ga", 0.2456, 0.0, 0.1778], ["Ga", 0.0044, 0.75, 0.1778], ["Ga", 0.2456, 0.5, 0.1778], ["Ga", 0.5044, 0.25, 0.1778], ["Ga", 0.7456, 0.0, 0.1778], ["Ga", 0.5044, 0.75, 0.1778], ["Ga", 0.7456, 0.5, 0.1778], ["P", 0.125, 0.125, 0.1333], ["As", 0.375, 0.375, 0.1333], ["P", 0.125, 0.625, 0.1333], ["As", 0.375, 0.875, 0.1333], ["P", 0.625, 0.125, 0.1333], ["As", 0.875, 0.375, 0.1333], ["P", 0.625, 0.625, 0.1333], ["As", 0.875, 0.875, 0.1333], ["Ga", 0.006, 0.9966, 0.0881], ["Ga", 0.2417, 0.2569, 0.0893], ["Ga", 0.0031, 0.505, 0.0886], ["Ga", 0.2489, 0.7528, 0.0877], ["Ga", 0.4982, 0.0059, 0.0904], ["Ga", 0.748, 0.248, 0.0869], ["Ga", 0.5106, 0.496, 0.0869], ["Ga", 0.7492, 0.7458, 0.0877], ["P", 0.1257, 0.3847, 0.0423], ["As", 0.3728, 0.137, 0.0465], ["P", 0.1349, 0.8859, 0.0417], ["As", 0.3833, 0.6271, 0.0441], ["P", 0.634, 0.3723, 0.0381], ["As", 0.8776, 0.1185, 0.042], ["P", 0.6214, 0.88, 0.0495], ["As", 0.8842, 0.6262, 0.04], ["Ga", 0.0142, 0.2464, 0.0002], ["Ga", 0.2312, 0.0429, 0.9986], ["Ga", 0.0205, 0.7601, 0.9967], ["Ga", 0.2355, 0.5305, 0.0], ["Ga", 0.5005, 0.2452, 0.9969], ["Ga", 0.7141, 0.0126, 0.0031], ["Ga", 0.5073, 0.765, 0.0025], ["Ga", 0.7983, 0.4578, 0.9968], ["O", 0.4624, 0.4684, 0.6898], ["Al", 0.1116, 0.6294, 0.8364], ["O", 0.1835, 0.9623, 0.5636], ["Al", 0.8847, 0.9552, 0.9252], ["O", 0.9533, 0.0294, 0.5627], ["O", 0.4478, 0.8545, 0.5616], ["O", 0.6457, 0.3373, 0.815], ["O", 0.9146, 0.3228, 0.7946], ["O", 0.9818, 0.3131, 0.5286], ["O", 0.699, 0.2407, 0.4908], ["Ta", 0.8006, 0.5782, 0.6494], ["Al", 0.4129, 0.4256, 0.9217], ["Al", 0.0663, 0.37, 0.7891], ["O", 0.2385, 0.6696, 0.8724], ["O", 0.8127, 0.9452, 0.6928], ["O", 0.1653, 0.1084, 0.7334], ["O", 0.1434, 0.219, 0.6529], ["O", 0.5505, 0.5065, 0.9242], ["O", 0.2861, 0.013, 0.8021], ["O", 0.0532, 0.076, 0.4892], ["Al", 0.3134, 0.4671, 0.6669], ["Al", 0.8381, 0.9854, 0.5981], ["Al", 0.9033, 0.8192, 0.6763], ["Al", 0.5915, 0.3634, 0.6725], ["O", 0.5917, 0.5359, 0.4858], ["O", 0.1827, 0.2623, 0.8037], ["O", 0.1603, 0.8305, 0.4965], ["O", 0.0362, 0.727, 0.6618], ["Al", 0.5169, 0.4456, 0.8246], ["Al", 0.8936, 0.528, 0.898], ["O", 0.0127, 0.0695, 0.7997], ["O", 0.5937, 0.0724, 0.674], ["Al", 0.8391, 0.2531, 0.9203], ["O", 0.1021, 0.522, 0.4885], ["O", 0.9344, 0.5801, 0.6058], ["O", 0.5667, 0.0349, 0.5058], ["Al", 0.9538, 0.0656, 0.8554], ["Al", 0.6289, 0.0843, 0.9243], ["Ta", 0.1861, 0.0738, 0.6159], ["Ta", 0.4242, 0.0164, 0.8359], ["O", 0.149, 0.4794, 0.8186], ["O", 0.9528, 0.7822, 0.5456], ["O", 0.8004, 0.5315, 0.9442], ["O", 0.9785, 0.7111, 0.8161], ["O", 0.3038, 0.0407, 0.9455], ["O", 0.9551, 0.3376, 0.6098], ["O", 0.3468, 0.0744, 0.6293], ["Al", 0.1347, 0.345, 0.6156], ["Ta", 0.2937, 0.8114, 0.5419], ["Al", 0.8246, 0.3142, 0.5173], ["Ta", 0.1246, 0.6322, 0.6269], ["O", 0.882, 0.4805, 0.6871], ["Al", 0.8496, 0.7754, 0.8426], ["O", 0.1153, 0.4656, 0.6586], ["O", 0.1331, 0.1658, 0.9689], ["O", 0.5253, 0.1099, 0.8023], ["O", 0.9621, 0.858, 0.9568], ["Al", 0.7963, 0.3065, 0.8346], ["O", 0.8913, 0.3246, 0.9689], ["O", 0.5589, 0.5906, 0.819], ["Al", 0.5839, 0.7421, 0.8291], ["Al", 0.0459, 0.0143, 0.7117], ["O", 0.7335, 0.2712, 0.6667], ["O", 0.5523, 0.2936, 0.7288], ["O", 0.2289, 0.2383, 0.4913], ["O", 0.0957, 0.9912, 0.6568], ["O", 0.1978, 0.7382, 0.5854], ["O", 0.1563, 0.2088, 0.575], ["O", 0.6918, 0.2187, 0.9085], ["O", 0.0567, 0.6025, 0.7415], ["O", 0.8287, 0.1504, 0.8325], ["Al", 0.0594, 0.7437, 0.7643], ["O", 0.8055, 0.6519, 0.8796], ["Al", 0.2103, 0.5301, 0.5281], ["O", 0.7157, 0.6568, 0.5894], ["O", 0.3954, 0.3611, 0.4554], ["O", 0.7379, 0.7182, 0.5129], ["O", 0.8347, 0.1043, 0.6332], ["O", 0.8098, 0.4655, 0.5411], ["Al", 0.4208, 0.3805, 0.735], ["O", 0.51, 0.2866, 0.6296], ["O", 0.3153, 0.8995, 0.8767], ["O", 0.737, 0.1536, 0.7533], ["Al", 0.0954, 0.2048, 0.5217], ["O", 0.4513, 0.8352, 0.8186], ["O", 0.4753, 0.2626, 0.5414], ["O", 0.5896, 0.111, 0.9795], ["O", 0.5701, 0.0825, 0.5841], ["O", 0.72, 0.804, 0.8153], ["O", 0.3009, 0.3847, 0.6186], ["O", 0.3058, 0.6586, 0.5188], ["O", 0.4122, 0.2943, 0.9517], ["Al", 0.1661, 0.1077, 0.7913], ["O", 0.2886, 0.5113, 0.9428], ["O", 0.5464, 0.4846, 0.5707], ["Ta", 0.7533, 0.0989, 0.6921], ["Al", 0.3629, 0.3128, 0.5074], ["Al", 0.5724, 0.9489, 0.5548], ["Al", 0.3016, 0.7861, 0.8379], ["Al", 0.5016, 0.1273, 0.6322], ["O", 0.8695, 0.8445, 0.6193], ["O", 0.1108, 0.0921, 0.8734], ["O", 0.4093, 0.826, 0.9636], ["O", 0.4067, 0.4152, 0.8655], ["O", 0.3738, 0.8794, 0.4779], ["O", 0.0658, 0.354, 0.7332], ["O", 0.7367, 0.9733, 0.9447], ["O", 0.1182, 0.4916, 0.5749], ["Ta", 0.6641, 0.5604, 0.5399], ["Al", 0.9583, 0.4529, 0.5699], ["O", 0.3259, 0.4294, 0.5397], ["O", 0.1298, 0.6472, 0.9721], ["O", 0.7916, 0.7089, 0.6845], ["O", 0.2042, 0.3265, 0.8888], ["O", 0.0149, 0.8646, 0.7293], ["Ta", 0.0266, 0.9172, 0.5255], ["Al", 0.1778, 0.6065, 0.9193], ["O", 0.862, 0.3756, 0.8805], ["O", 0.9152, 0.1131, 0.913], ["O", 0.519, 0.0028, 0.8955], ["O", 0.8654, 0.3755, 0.4623], ["O", 0.0432, 0.5718, 0.8904], ["O", 0.579, 0.745, 0.8872], ["Al", 0.8065, 0.7732, 0.5689], ["Al", 0.1633, 0.2511, 0.7077], ["Al", 0.6133, 0.1805, 0.5376], ["O", 0.2727, 0.6182, 0.6548], ["O", 0.3511, 0.1472, 0.8685], ["Al", 0.891, 0.1597, 0.7756], ["O", 0.9109, 0.895, 0.4736], ["Al", 0.3967, 0.9265, 0.9234], ["O", 0.9333, 0.1265, 0.7204], ["Al", 0.4339, 0.3739, 0.5853], ["Al", 0.8192, 0.2573, 0.618], ["Ta", 0.6551, 0.6349, 0.9214], ["O", 0.902, 0.9137, 0.8699], ["Al", 0.6078, 0.2208, 0.7753], ["O", 0.3978, 0.3943, 0.7896], ["Al", 0.0258, 0.4887, 0.7066], ["Ta", 0.2206, 0.1686, 0.9072], ["O", 0.1924, 0.7436, 0.7992], ["O", 0.641, 0.7001, 0.9751], ["Al", 0.2726, 0.3715, 0.8352], ["O", 0.6662, 0.4841, 0.6473], ["O", 0.2875, 0.3468, 0.7083], ["O", 0.7503, 0.244, 0.5656], ["O", 0.725, 0.9145, 0.5642]]}, "structure_after_r2scan": {"lattice_angstrom": [[11.115, 0.0, 0.0], [0.0, 11.115, 0.0], [0.0, 0.0, 31.266]], "sites_fractional": [["Ga", 0.9865, 0.0001, 0.4404], ["Ga", 0.2615, 0.2652, 0.4323], ["Ga", 0.9945, 0.47, 0.452], ["Ga", 0.2544, 0.7888, 0.4434], ["Ga", 0.4959, 0.9702, 0.455], ["Ga", 0.7428, 0.2796, 0.4356], ["Ga", 0.491, 0.4888, 0.442], ["Ga", 0.7882, 0.7658, 0.461], ["P", 0.1178, 0.3756, 0.3975], ["As", 0.3862, 0.1108, 0.4028], ["P", 0.1215, 0.8873, 0.397], ["As", 0.3668, 0.6328, 0.4037], ["P", 0.6161, 0.3865, 0.393], ["As", 0.864, 0.1301, 0.3987], ["P", 0.6343, 0.8656, 0.4093], ["As", 0.8835, 0.6248, 0.4085], ["Ga", 0.0024, 0.247, 0.3543], ["Ga", 0.2497, 0.0041, 0.3545], ["Ga", 0.0022, 0.7466, 0.3574], ["Ga", 0.2448, 0.5041, 0.3561], ["Ga", 0.5023, 0.2447, 0.3548], ["Ga", 0.7387, 0.9935, 0.3575], ["Ga", 0.5077, 0.7496, 0.359], ["Ga", 0.753, 0.5111, 0.3566], ["P", 0.125, 0.125, 0.3111], ["As", 0.375, 0.375, 0.3111], ["P", 0.125, 0.625, 0.3111], ["As", 0.375, 0.875, 0.3111], ["P", 0.625, 0.125, 0.3111], ["As", 0.875, 0.375, 0.3111], ["P", 0.625, 0.625, 0.3111], ["As", 0.875, 0.875, 0.3111], ["Ga", 0.0044, 0.0, 0.2666], ["Ga", 0.2456, 0.25, 0.2666], ["Ga", 0.0044, 0.5, 0.2666], ["Ga", 0.2456, 0.75, 0.2666], ["Ga", 0.5044, 0.0, 0.2666], ["Ga", 0.7456, 0.25, 0.2666], ["Ga", 0.5044, 0.5, 0.2666], ["Ga", 0.7456, 0.75, 0.2666], ["P", 0.125, 0.375, 0.2222], ["As", 0.375, 0.125, 0.2222], ["P", 0.125, 0.875, 0.2222], ["As", 0.375, 0.625, 0.2222], ["P", 0.625, 0.375, 0.2222], ["As", 0.875, 0.125, 0.2222], ["P", 0.625, 0.875, 0.2222], ["As", 0.875, 0.625, 0.2222], ["Ga", 0.0044, 0.25, 0.1778], ["Ga", 0.2456, 0.0, 0.1778], ["Ga", 0.0044, 0.75, 0.1778], ["Ga", 0.2456, 0.5, 0.1778], ["Ga", 0.5044, 0.25, 0.1778], ["Ga", 0.7456, 0.0, 0.1778], ["Ga", 0.5044, 0.75, 0.1778], ["Ga", 0.7456, 0.5, 0.1778], ["P", 0.125, 0.125, 0.1333], ["As", 0.375, 0.375, 0.1333], ["P", 0.125, 0.625, 0.1333], ["As", 0.375, 0.875, 0.1333], ["P", 0.625, 0.125, 0.1333], ["As", 0.875, 0.375, 0.1333], ["P", 0.625, 0.625, 0.1333], ["As", 0.875, 0.875, 0.1333], ["Ga", 0.0059, 0.9954, 0.088], ["Ga", 0.2419, 0.2548, 0.0891], ["Ga", 0.0032, 0.5036, 0.0881], ["Ga", 0.2485, 0.7507, 0.0877], ["Ga", 0.4988, 0.0044, 0.0904], ["Ga", 0.7476, 0.2457, 0.087], ["Ga", 0.5101, 0.4948, 0.0869], ["Ga", 0.75, 0.7427, 0.0877], ["P", 0.1219, 0.3784, 0.0419], ["As", 0.3683, 0.1297, 0.0462], ["P", 0.1309, 0.8798, 0.0417], ["As", 0.3781, 0.621, 0.0437], ["P", 0.63, 0.3665, 0.0386], ["As", 0.8723, 0.1121, 0.0418], ["P", 0.6189, 0.8735, 0.0498], ["As", 0.8793, 0.6197, 0.0392], ["Ga", 0.0074, 0.2392, 0.0001], ["Ga", 0.2249, 0.0352, 0.9984], ["Ga", 0.0153, 0.7525, 0.9967], ["Ga", 0.2295, 0.5233, 0.9996], ["Ga", 0.4973, 0.2375, 0.9974], ["Ga", 0.7092, 0.0044, 0.0028], ["Ga", 0.5033, 0.7579, 0.003], ["Ga", 0.792, 0.4475, 0.9964], ["O", 0.4495, 0.4475, 0.6897], ["Al", 0.0985, 0.6116, 0.8358], ["O", 0.1953, 0.9213, 0.5642], ["Al", 0.8734, 0.9413, 0.9245], ["O", 0.9843, 0.0034, 0.5722], ["O", 0.4614, 0.8289, 0.5563], ["O", 0.6332, 0.3181, 0.8139], ["O", 0.9021, 0.3048, 0.7933], ["O", 0.9718, 0.2958, 0.5282], ["O", 0.6891, 0.2342, 0.4897], ["Ta", 0.796, 0.5604, 0.6493], ["Al", 0.4022, 0.4128, 0.9214], ["Al", 0.0546, 0.3506, 0.7881], ["O", 0.224, 0.6545, 0.8718], ["O", 0.8074, 0.9257, 0.6907], ["O", 0.1531, 0.088, 0.7336], ["O", 0.1308, 0.1966, 0.6516], ["O", 0.5374, 0.4963, 0.9246], ["O", 0.2717, 0.9919, 0.8025], ["O", 0.0512, 0.0598, 0.4925], ["Al", 0.3013, 0.444, 0.6662], ["Al", 0.849, 0.9658, 0.5993], ["Al", 0.9059, 0.7997, 0.6757], ["Al", 0.5821, 0.3451, 0.6725], ["O", 0.5877, 0.5274, 0.4868], ["O", 0.169, 0.2427, 0.8038], ["O", 0.1593, 0.8137, 0.4941], ["O", 0.0425, 0.7137, 0.6569], ["Al", 0.5038, 0.4256, 0.8241], ["Al", 0.8799, 0.5127, 0.8968], ["O", 0.9977, 0.0498, 0.7984], ["O", 0.5823, 0.0524, 0.6726], ["Al", 0.8285, 0.2391, 0.9198], ["O", 0.0908, 0.5209, 0.4943], ["O", 0.931, 0.5594, 0.6058], ["O", 0.5694, 0.0232, 0.5049], ["Al", 0.939, 0.0479, 0.8539], ["Al", 0.617, 0.0715, 0.9245], ["Ta", 0.1707, 0.0494, 0.614], ["Ta", 0.4116, 0.9982, 0.8354], ["O", 0.1356, 0.4608, 0.8182], ["O", 0.9531, 0.7661, 0.5459], ["O", 0.7897, 0.5185, 0.9435], ["O", 0.9644, 0.6925, 0.8151], ["O", 0.2933, 0.0294, 0.9448], ["O", 0.9456, 0.3164, 0.6096], ["O", 0.3323, 0.0565, 0.6278], ["Al", 0.1294, 0.3222, 0.614], ["Ta", 0.3076, 0.7916, 0.535], ["Al", 0.8148, 0.3022, 0.5171], ["Ta", 0.1222, 0.6069, 0.6236], ["O", 0.8777, 0.4559, 0.6845], ["Al", 0.8356, 0.7587, 0.8413], ["O", 0.1138, 0.4458, 0.6589], ["O", 0.1233, 0.1547, 0.9687], ["O", 0.5113, 0.092, 0.8014], ["O", 0.9542, 0.8501, 0.9572], ["Al", 0.7845, 0.29, 0.8333], ["O", 0.8827, 0.3129, 0.968], ["O", 0.5463, 0.5711, 0.8204], ["Al", 0.5704, 0.7237, 0.829], ["Al", 0.0339, 0.9957, 0.7115], ["O", 0.7234, 0.2515, 0.6661], ["O", 0.5419, 0.2739, 0.7282], ["O", 0.2214, 0.2379, 0.4909], ["O", 0.0845, 0.9712, 0.6572], ["O", 0.1994, 0.6744, 0.5709], ["O", 0.1521, 0.1883, 0.5737], ["O", 0.6809, 0.2053, 0.9088], ["O", 0.0453, 0.5835, 0.74], ["O", 0.8147, 0.1338, 0.8314], ["Al", 0.0472, 0.7235, 0.7634], ["O", 0.7929, 0.6373, 0.8786], ["Al", 0.2066, 0.5383, 0.5327], ["O", 0.7128, 0.6435, 0.5903], ["O", 0.3888, 0.3613, 0.456], ["O", 0.7363, 0.707, 0.5139], ["O", 0.8268, 0.0866, 0.6321], ["O", 0.8022, 0.4507, 0.5423], ["Al", 0.409, 0.3582, 0.7343], ["O", 0.5036, 0.2681, 0.6291], ["O", 0.3038, 0.8826, 0.8771], ["O", 0.7241, 0.1312, 0.7522], ["Al", 0.0914, 0.1952, 0.5211], ["O", 0.4371, 0.8161, 0.8185], ["O", 0.4646, 0.2523, 0.5407], ["O", 0.5833, 0.101, 0.9802], ["O", 0.5591, 0.066, 0.5827], ["O", 0.7055, 0.7863, 0.8142], ["O", 0.2946, 0.3596, 0.6185], ["O", 0.3188, 0.6469, 0.5065], ["O", 0.408, 0.2855, 0.9528], ["Al", 0.1522, 0.0877, 0.7915], ["O", 0.2768, 0.4976, 0.9422], ["O", 0.5458, 0.4676, 0.5726], ["Ta", 0.7424, 0.0779, 0.6903], ["Al", 0.3537, 0.3153, 0.5081], ["Al", 0.5797, 0.9347, 0.5531], ["Al", 0.2868, 0.7707, 0.8375], ["Al", 0.4884, 0.1083, 0.6308], ["O", 0.865, 0.822, 0.6195], ["O", 0.0967, 0.0708, 0.8712], ["O", 0.4028, 0.8218, 0.9657], ["O", 0.3935, 0.3968, 0.8653], ["O", 0.3694, 0.8741, 0.4769], ["O", 0.0571, 0.3338, 0.7325], ["O", 0.7262, 0.9609, 0.9446], ["O", 0.1118, 0.4583, 0.5763], ["Ta", 0.6587, 0.5477, 0.5411], ["Al", 0.9529, 0.4313, 0.5698], ["O", 0.3237, 0.4318, 0.5417], ["O", 0.1224, 0.6381, 0.9718], ["O", 0.7997, 0.6858, 0.6869], ["O", 0.1902, 0.3075, 0.8885], ["O", 0.0051, 0.8434, 0.7278], ["Ta", 0.0343, 0.8966, 0.5264], ["Al", 0.1646, 0.5919, 0.9189], ["O", 0.8486, 0.3605, 0.8794], ["O", 0.9039, 0.0987, 0.9116], ["O", 0.5074, 0.9905, 0.8952], ["O", 0.8592, 0.3717, 0.4632], ["O", 0.0301, 0.5557, 0.8904], ["O", 0.5668, 0.7317, 0.8871], ["Al", 0.805, 0.7579, 0.5684], ["Al", 0.1514, 0.2283, 0.7064], ["Al", 0.6033, 0.169, 0.5368], ["O", 0.2699, 0.5967, 0.651], ["O", 0.3362, 0.1294, 0.8674], ["Al", 0.8772, 0.1412, 0.7741], ["O", 0.91, 0.8842, 0.4754], ["Al", 0.3861, 0.914, 0.9232], ["O", 0.9222, 0.1092, 0.7195], ["Al", 0.428, 0.36, 0.5858], ["Al", 0.8092, 0.2391, 0.6173], ["Ta", 0.644, 0.6227, 0.9214], ["O", 0.8874, 0.8964, 0.8693], ["Al", 0.5964, 0.2005, 0.7743], ["O", 0.3851, 0.374, 0.7891], ["Al", 0.0193, 0.4679, 0.7054], ["Ta", 0.2042, 0.1492, 0.9056], ["O", 0.1785, 0.7258, 0.7987], ["O", 0.6336, 0.689, 0.9751], ["Al", 0.2592, 0.3522, 0.835], ["O", 0.6578, 0.4712, 0.651], ["O", 0.2775, 0.3208, 0.7076], ["O", 0.7407, 0.2282, 0.5649], ["O", 0.7344, 0.9071, 0.5631]]}, "definitions": "The barrier for holes is the channel's valence edge less the insulator's, and that for electrons is the insulator's conduction edge less the channel's. By our own rule, the glass's valence edge passes over one filled level for every 20 anions, which in oxides usually puts it 0.2 to 0.7 eV under the highest, and with nitrogen can put it further. Its conduction edge passes over up to as many empty levels that are spread over fewer than ten atoms.", "run_times": ["r²SCAN and HSE06 on the channel's crystal in our DFT code (8 atoms): 49 s on 16 vCPUs (AMD EPYC).", "melt, quench and vibrations of the glass with PET-MAD, 6 runs (119 atoms): 1,177 to 2,408 s each on 4 vCPUs (AMD EPYC, Intel Xeon).", "r²SCAN relaxation of the glass in our DFT code, 6 runs (119 atoms): 113 to 443 s each on 16 vCPUs (AMD EPYC, Intel Xeon).", "levels of the glass in our DFT code, once with HSE06 and twice with dielectric-dependent PBE0, 6 runs (119 atoms): 193 to 352 s each on 16 vCPUs (AMD EPYC, Intel Xeon).", "melt and quench of the insulator on the channel with PET-MAD, 10 runs (235 atoms): 700 to 1,373 s each on 16 vCPUs (AMD EPYC, Intel Xeon).", "r²SCAN relaxation of the stack in our DFT code, 10 runs (235 atoms): 227 to 734 s each on 16 vCPUs (Intel Xeon)."]}